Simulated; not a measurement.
{"formula": "Na3Sm2YS6", "space_group": "C2/m", "property": "band gap", "method": {"name": "HSE06, without phonons or spin–orbit coupling", "program": "our DFT code", "known_error": "In our tests on six semiconductors with 4f electrons in the core, HSE06's gap was narrower than the measured one, mostly an edge of absorption, by 0.35 eV on average and by up to 0.6."}, "notes": ["Real 4f levels can lie within the gap, and absorb light below it.", "Coordinates of k are in the reciprocal axes of the conventional cell.", "The remaining notes are on the crystal's structure and ground state.", "Sm is calculated as trivalent, with its 4f electrons held in the core, so their moment and levels are left out. Its PAW file is pslibrary's, regenerated with an added f projector that was set by agreement with VASP.", "Sm's empty 4f level may really lie below the conduction band, and narrow the gap."], "structure": {"cell": {"a": 6.987, "b": 12.104, "c": 7.028, "beta": 109.36}, "sites": [["Na", "2a", 0, 0, 0], ["Na", "4g", 0, 0.3333, 0], ["Sm", "4h", 0, 0.1666, 0.5], ["Y", "2d", 0, 0.5, 0.5], ["S", "4i", 0.2488, 0, 0.7308], ["S", "8j", 0.2413, 0.3358, 0.7315]], "relaxed_in": "r²SCAN", "starting_structure": "a calculated one from the Alexandria database"}, "values": {"band_gap_eV": 3.16, "gap_type": "indirect", "valence_top_at": "Γ", "conduction_bottom_at": "zone-boundary point k = (0.5, 0.5, −0.5)", "least_direct_gap_eV": 3.49, "least_direct_gap_at": "zone-boundary point k = (0.5, 0.5, −0.5)"}, "ground_state": {"method": "r²SCAN", "program": "our DFT code", "energy_above_hull_meV_per_atom": 1, "band_gap_eV": 2.61, "magnetic_order_without_4f_moments": "none"}, "run_times": {"this_property": ["Our DFT code, HSE06 single point with band energies (12 atoms, 36 k-points, bands at 3 k-points): 88 s on 16 vCPUs (Intel Xeon)."]}}